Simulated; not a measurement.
{"film": "amorphous In–Ga–Zn oxide (In:Ga:Zn = 3:2:1)", "defect": "one H in an oxygen vacancy", "method": "Plane-wave PAW DFT in VASP 6.6.1, with the potentials In_d, Ga_d_GW, Zn, O and H, at 450 eV, in a periodic amorphous cell of about 72 metal atoms, made self-consistent at the one k-point (¼, ¼, ¼). Each run begins with a rough one in PBEsol, which in a charged cell gives a BRMIX warning, as it starts from neutral atoms. Every run is a single point at a structure that r²SCAN relaxed in our DFT code, in a cell that a learned potential had quenched. A defect's structure is a minimum from a search about one site. It needn't be the lowest there, nor its charge the stable one. The cell has one defect for about 100 O, and a uniform background cancels any charge. Its O are matched to the perfect film's by the least movement, which also names any vacant site, and a distance from the defect is from the nearest of that site and its H. r²SCAN and LAK are meta-GGAs, and HSE06 is a screened hybrid. A hyperfine coupling, as ESR or ENDOR sees it, is between the cell's one unpaired electron and a nucleus, with the atoms at rest, scalar relativity and no spin–orbit coupling. It has an isotropic (Fermi contact) part and a dipolar one, and its principal values include both. The core's polarisation is included for O, and left out for the metals. The nuclear g-factors are 5.586 for ¹H, −0.758 for ¹⁷O, 1.231 for ¹¹⁵In, 1.344 for ⁶⁹Ga and 0.350 for ⁶⁷Zn, from PySCF's table. An atom's spin is that within its own sphere, so the atoms' spins add up to less than one, and H's small sphere holds only about 37% of a neutral H atom's. The spread is the share of the atoms over which the spin lies, by the participation ratio of their spins' sizes. The pattern's standard deviation is that in field of all the ESR lines together, resolved splittings included, from the couplings of all the cell's In, Ga and H, taken as those isotopes, over all directions, at a g of 2 and in a much greater field. It isn't one line's width, and where one nucleus gives most of it, ESR may see separate lines. In, Ga and Zn count as bonded to O within 2.65, 2.35 and 2.5 Å, and to H within 2.45, 2.2 and 2.25, and H to O within 1.3.", "film's_making": "The film is modelled by 8 cubic, periodic and stoichiometric cells of 174 atoms, with no surface and no hydrogen of their own. A learned potential cooled each from a melt, at 10 K/ps from 1,900 to 700 K, at no pressure. r²SCAN relaxed the cells to zero pressure, though a cube keeps a shear stress of about 1 GPa, and aged them: it put a vacancy (neutral, and +2) or a proton at each O, or a hydride beside each metal atom, relaxed, undid that and relaxed again, and kept any form that was over 0.04 eV lower with no O–O or metal–metal bond. A wider search can still find lower ones. A sputtered or ALD film isn't made so, and its structure may differ.", "known_errors": "Such a form is almost never the stable one, and many sites have none. Of about 2,100, 99% lay over the mean of the two neighbouring charges in HSE06, and a neutral H atom by 1.7 to 3.2 eV. In eight small radicals in r²SCAN, each element's largest principal values were on average within 3% of those of PySCF with all electrons. In another, whose spin lies in a p orbital of O, r²SCAN's isotropic part there was 50% too large, and HSE06's 4%. At a Zn with spin in its d shell, the core's term that is left out can exceed the isotropic coupling. In six defects' cells in r²SCAN, four k-points moved the largest isotropic coupling by at most 3%, though in three the gap closed, so a larger cell, which wasn't tried, might not hold the electron so. LAK's and HSE06's values are at r²SCAN's structure, and would differ at their own. No second code has repeated a film.", "lab_check": "Against the largest principal values at ten nuclei, of interstitial Zn in ZnSe, H in CaF₂, muonium in MgO and the radicals ZnH, GaO and InO, HSE06's median miss was 5%, with eight within 30%, which passes our bars of 15% and three quarters. r²SCAN's was 5%, and LAK's 6%. But the only Ga and In among them, in GaO and InO, were 46 and 68% too small in HSE06, 30 and 44% in r²SCAN, and 10 and 12% in LAK. We found no measured coupling of a vacancy, or in a film.", "series": "Hyperfine couplings: single H atoms in oxygen vacancies in amorphous In–Ga–Zn oxide (In:Ga:Zn = 3:2:1)", "cell": {"name": "cell 5, site 109", "atoms_with_no_defect": "In36 Ga24 Zn12 O102", "side_Å": 12.98, "film's_density_g/cm³": 6.15}, "charge": "0", "hydrogen_is": "H on metal", "metals_about_the_vacant_site_in_the_perfect_film": "InGa2Zn", "atoms_within_4_Å_of_the_defect_or_described_below,_by_their_numbers_in_this_cell,_xyz_in_Å": "the vacant site: -0.63 0.31 -0.02; H 173: 0.00 0.00 0.00; Zn 61: 1.47 0.81 -0.56; In 7: -1.98 -0.84 0.41; Ga 39: -1.35 1.05 -1.68; O 146: -0.88 -0.30 2.36; Ga 41: -0.70 1.60 2.14; O 111: -1.24 2.64 0.77; O 96: 0.23 2.00 -1.80; O 102: 1.44 -0.49 -2.34; O 143: 2.95 -0.24 0.34; O 94: -3.30 0.58 1.33; O 154: 1.14 -2.53 1.39; Ga 36: 0.53 -1.47 2.75; O 167: 2.03 2.43 0.55; O 165: -1.48 -0.15 -3.10; O 106: -2.45 2.56 -1.66; Ga 38: 2.65 -2.06 0.41; Zn 60: 2.64 0.89 2.02; O 88: 1.00 1.82 2.81; O 151: -1.84 -2.85 1.19; In 15: -3.37 2.60 0.51; O 123: -3.57 -1.72 -0.75; In 18: -0.48 3.88 -0.92; Ga 45: 0.17 -1.35 -3.49; O 74: -0.73 -2.75 -2.54; O 142: 2.28 -2.96 -1.13; Zn 66: -0.18 -3.84 0.69; O 79: 2.03 -0.66 3.38; In 13: -3.95 -3.40 0.68", "about_this_form": ["In r²SCAN this form's highest filled level lies over the conduction edge or within 0.3 eV of it, so in a larger cell the band may take its electrons."], "electrons": "one more than O²⁻, OH⁻, H⁻ and H₂ need", "spin's_spread": {"r²SCAN": 0.054, "LAK": 0.053, "HSE06": 0.05}, "atom_with_the_most_spin_in_its_sphere": {"r²SCAN": "Ga 39", "LAK": "Ga 39", "HSE06": "Ga 39"}, "nuclei,_which_are_any_H_and_the_atoms_with_the_most_spin_or_contact_density": [{"nucleus": "¹H of atom 173", "neighbours_(and_how_many_O_each_metal_has)": "Zn at 1.77 Å (5 O), In at 2.19 Å (4 O); nearest O at 2.54 and 2.70 Å", "spin_in_s,_p_and_d": {"r²SCAN": "0.077 0.002 0.000", "LAK": "0.072 0.002 0.000", "HSE06": "0.075 0.002 0.000"}, "isotropic_coupling_MHz": {"r²SCAN": 302, "LAK": 281, "HSE06": 287}, "principal_values_MHz": {"r²SCAN": [298, 299, 310], "LAK": [277, 277, 288], "HSE06": [283, 284, 296]}}, {"nucleus": "⁶⁹Ga of atom 39", "neighbours": "O at 1.85, 1.86 and 1.86 Å; nearest metal In at 2.89 Å", "from_the_defect_Å": 1.96, "in_the_perfect_film": "O at 1.84, 1.84, 1.85 and 1.88 Å; nearest metal Zn at 2.81 Å", "moved_from_there_Å": 0.2, "spin_in_s,_p_and_d": {"r²SCAN": "0.062 0.072 0.008", "LAK": "0.067 0.078 0.008", "HSE06": "0.063 0.073 0.010"}, "isotropic_coupling_MHz": {"r²SCAN": 1207, "LAK": 1294, "HSE06": 1209}, "principal_values_MHz": {"r²SCAN": [1157, 1159, 1305], "LAK": [1237, 1238, 1407], "HSE06": [1158, 1159, 1309]}}, {"nucleus": "¹¹⁵In of atom 7", "neighbours": "O at 2.15, 2.15, 2.15 and 2.31 Å; H at 2.19 Å; nearest metal Ga at 2.89 Å", "from_the_defect_Å": 1.83, "in_the_perfect_film": "O at 2.11, 2.11, 2.14, 2.17, 2.22 and 2.44 Å; nearest metal Ga at 2.92 Å", "moved_from_there_Å": 0.42, "spin_in_s,_p_and_d": {"r²SCAN": "0.040 0.030 0.010", "LAK": "0.041 0.035 0.009", "HSE06": "0.050 0.033 0.011"}, "isotropic_coupling_MHz": {"r²SCAN": 1286, "LAK": 1224, "HSE06": 1423}, "principal_values_MHz": {"r²SCAN": [1239, 1245, 1373], "LAK": [1170, 1178, 1323], "HSE06": [1371, 1377, 1521]}}, {"nucleus": "⁶⁷Zn of atom 61", "neighbours": "O at 2.03, 2.04, 2.11, 2.20 and 2.35 Å; H at 1.77 Å; nearest metal Zn at 2.84 Å", "from_the_defect_Å": 1.77, "in_the_perfect_film": "O at 2.02, 2.05, 2.11, 2.15 and 2.21 Å; nearest metal Ga at 2.81 Å", "moved_from_there_Å": 0.1, "spin_in_s,_p_and_d": {"r²SCAN": "0.019 0.024 0.018", "LAK": "0.019 0.024 0.016", "HSE06": "0.020 0.025 0.014"}, "isotropic_coupling_MHz": {"r²SCAN": 82.9, "LAK": 78.7, "HSE06": 86.3}, "principal_values_MHz": {"r²SCAN": [75.9, 77.6, 95.4], "LAK": [72.0, 73.5, 90.8], "HSE06": [79.8, 81.0, 98.1]}}, {"nucleus": "¹⁷O of atom 123", "neighbours_(and_how_many_O_each_metal_has)": "In at 2.06 Å (4 O), In at 2.15 Å (4 O), In at 2.24 Å (6 O)", "from_the_defect_Å": 3.65, "in_the_perfect_film": "In at 2.05 Å (4 O), In at 2.11 Å (6 O), In at 2.28 Å (6 O)", "moved_from_there_Å": 0.11, "spin_in_s,_p_and_d": {"r²SCAN": "0.005 0.052 0.000", "LAK": "0.005 0.055 0.000", "HSE06": "0.006 0.053 0.000"}, "isotropic_coupling_MHz": {"r²SCAN": -46.9, "LAK": -46.6, "HSE06": -47.1}, "principal_values_MHz": {"r²SCAN": [-36.5, -36.8, -67.6], "LAK": [-36.5, -36.9, -66.4], "HSE06": [-36.1, -36.4, -68.8]}}, {"nucleus": "¹⁷O of atom 165", "neighbours_(and_how_many_O_each_metal_has)": "Ga at 1.86 Å (3 O), Ga at 2.08 Å (6 O), In at 2.16 Å (4 O), In at 2.32 Å (6 O)", "from_the_defect_Å": 3.22, "in_the_perfect_film": "Ga at 1.84 Å (4 O), Ga at 2.08 Å (6 O), In at 2.13 Å (4 O), In at 2.39 Å (6 O)", "moved_from_there_Å": 0.13, "spin_in_s,_p_and_d": {"r²SCAN": "0.005 0.051 0.000", "LAK": "0.006 0.056 0.000", "HSE06": "0.006 0.050 0.000"}, "isotropic_coupling_MHz": {"r²SCAN": -48.1, "LAK": -51.5, "HSE06": -47.2}, "principal_values_MHz": {"r²SCAN": [-37.3, -37.7, -69.3], "LAK": [-40.6, -40.9, -72.9], "HSE06": [-36.4, -36.8, -68.2]}}, {"nucleus": "¹¹⁵In of atom 13", "neighbours": "O at 2.15, 2.18, 2.24, 2.24, 2.24 and 2.27 Å; nearest metal Ga at 3.16 Å", "from_the_defect_Å": 5.03, "in_the_perfect_film": "O at 2.11, 2.16, 2.20, 2.26, 2.27 and 2.28 Å; nearest metal In at 3.00 Å", "moved_from_there_Å": 0.02, "spin_in_s,_p_and_d": {"r²SCAN": "0.003 0.002 0.001", "LAK": "0.002 0.002 0.001", "HSE06": "0.003 0.002 0.001"}, "isotropic_coupling_MHz": {"r²SCAN": 84.8, "LAK": 63.7, "HSE06": 69.7}, "principal_values_MHz": {"r²SCAN": [82.5, 82.8, 89.1], "LAK": [61.4, 61.7, 68.1], "HSE06": [67.5, 67.8, 73.8]}}], "ESR_pattern's_standard_deviation_mT": {"whole": {"r²SCAN": 141.4, "LAK": 136.4, "HSE06": 154.4}, "without_the_nucleus_that_adds_most": {"r²SCAN": 50.4, "LAK": 52.8, "HSE06": 49.7}}, "run_times": ["r²SCAN single point with spin, and hyperfine couplings, in VASP (174 atoms): 2,303 s on 16 vCPUs (AMD EPYC).", "LAK single point with spin, and hyperfine couplings, in VASP (174 atoms): 2,341 s on 16 vCPUs (AMD EPYC).", "HSE06 single point with spin, and hyperfine couplings, in VASP (174 atoms): 4,149 s on 32 vCPUs (AMD EPYC)."]}